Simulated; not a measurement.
{"property": "XPS core-level shifts at a defect", "host": "bixbyite In₂O₃", "formula": "In2O3", "space_group": "Ia-3", "defect": "F on a site of O next to an interstitial F", "symbol": "F_O–F_i(0)", "charge": 0, "series": ["Core-level shifts of F in bixbyite In₂O₃", "Core-level shifts of the host's atoms around a guest on a site of O next to an interstitial F in bixbyite In₂O₃"], "method": "Every value is calculated by DFT, and not measured, in the plane-wave PAW program VASP 6.6.1. The cell has 160 sites, on a lattice from r²SCAN in our DFT code, with one mean-value k-point, a cutoff of 410 eV and the PAW files F, In_d and O. The start is the lowest state of this charge in an earlier search of many sites, shapes and spins, in r²SCAN and HSE06. Its relaxation is in the meta-GGA r²SCAN, as a closed shell. That state's bonds, charges and core levels are used to choose at most three atoms, within 5.5 Å of the defect. On that structure, r²SCAN, the screened hybrid HSE06 and the GGA PBEsol give each one's binding energy as the difference of two total energies (ΔSCF), without and with a whole core hole. Its electron leaves the cell, the valence electrons relax, and the atoms and the other core electrons are held. The hole has no spin, and there is no spin–orbit coupling. Such an energy holds a constant of the PAW file, so only its shift is given, from a reference in the same supercell. Our own code aligns each cell with the perfect one by its far atoms' core levels, and takes out the potential of a charged defect's images, as Kumagai and Oba's point charges (Phys. Rev. B 89, 195205) in the crystal's calculated static permittivity. Bader charges are from critic2, with the smooth valence density summed in the whole density's basins, so they can differ from all-electron ones. The warm-ups start from neutral atoms' density, which in a charged cell draws a harmless warning from VASP's mixer (BRMIX).", "definitions": "A positive shift is to a higher binding energy. It's that between two peaks of one sample, with one Fermi level, in the limit of few defects. A defect that moves the Fermi level also moves all the peaks together, which isn't counted. A charged defect's own potential is counted, with no screening by free carriers or by a nearby defect of the other sign. The initial-state part is from the Kohn–Sham core level in the ground state, and the screening part is the rest, which is negative where the electrons screen the hole better than at the reference. The final state is the one that an SCF with a closed shell reached, and there are no satellites, widths or intensities. Few atoms lie beside a dilute defect, so a shift doesn't show that its peak could be seen. A small v is a vacancy.", "lab_check": "This method missed its lab check, whose mark was a mean miss of 25%. On 36 shifts of a host's atom with one or two known bonds changed, r²SCAN's mean miss was 0.63 eV, or 56% of the measured shifts' mean size (59% in HSE06 and 52% in PBEsol). Of the 34 that were measured at 0.3 eV or more, it gave 33 the right sign and 1 almost no shift, but it gave the smaller shift of Si–H in silicon the wrong sign. All are lines of O, C, Si, Ge or As, so no metal's line was checked, and none was measured at a lone defect in a bulk crystal. They are of the same bond at a surface, at an interface or in a film, where its strain, screening and charge differ. Our shift was too large in 13 of the 14 where our defect was charged (mostly O–H), and too small in 15 of the 22 where it was neutral. On 6 shifts between two forms of a guest, mostly in heavily doped or implanted samples, r²SCAN's mean miss was 2.55 eV (89%), with every sign right. Most of that miss is from two shifts in SiO₂ between forms of opposite charge, which it made about 2.5 times too large.", "known_error": "In our tests in r²SCAN, a cell about twice as large moved 35 shifts at 16 charged defects by a mean 0.02 eV (1.5% of their mean size) and at most 0.08, and 12 shifts at 6 neutral ones by a mean 0.04 eV (6%) and at most 0.15, at a deep defect in silicon. A cutoff of 600 eV with harder PAW files for the light elements moved 20 shifts by a mean 0.01 eV (0.7%). Like atoms' core levels in the perfect cells differ by up to 0.04 eV, and mostly by under 0.01, so a shift of under 0.1 eV means little. Searching 61 defects again, with three times the random moves, found a lower state at 7 of their 183 stable charges (4%).", "lines": [{"line": "F 1s", "atom": "F1", "which": "the defect's own F", "neighbours_in_r²SCAN": "3 In at 2.16 to 2.37 Å, 1 F at 2.38 Å and 4 O at 2.45 to 2.70 Å", "Bader_charge_in_r²SCAN_e": -0.8, "against": "the line of F_O(+1) in the same crystal", "shift_eV": {"r²SCAN": -1.65, "HSE06": -1.69, "PBEsol": -1.52}, "agreement_between_methods": "The three methods agree on the sign. They span 0.17 eV, or 10% of their mean size.", "parts_in_r²SCAN_eV": {"initial_state": -1.86, "screening": 0.21}, "alignment_and_images_included_in_r²SCAN_eV": -0.25, "reference_sites_in_r²SCAN": [{"neighbours": "4 In at 2.23 to 2.42 Å and 5 O at 2.75 to 2.84 Å", "Bader_charge_e": -0.81}]}, {"line": "F 1s", "atom": "F2", "which": "the defect's own F", "neighbours_in_r²SCAN": "3 In at 2.11 to 2.27 Å, 1 F at 2.38 Å and 2 O at 2.63 to 2.70 Å", "Bader_charge_in_r²SCAN_e": -0.79, "against": "the line of F_O(+1) in the same crystal", "shift_eV": {"r²SCAN": -0.74, "HSE06": -0.77, "PBEsol": -0.69}, "agreement_between_methods": "The three methods agree on the sign. They span 0.08 eV, or 11% of their mean size.", "parts_in_r²SCAN_eV": {"initial_state": -0.95, "screening": 0.21}, "alignment_and_images_included_in_r²SCAN_eV": -0.25, "reference_sites_in_r²SCAN": [{"neighbours": "4 In at 2.23 to 2.42 Å and 5 O at 2.75 to 2.84 Å", "Bader_charge_e": -0.81}]}, {"line": "In 3d", "atom": "In5", "which": "the In whose bonds the defect changes most, or one of several such, which is on or near a site of its own, 2.2 Å from the nearest part of the defect", "neighbours_in_r²SCAN": "5 O at 2.14 to 2.25 Å and 2 F at 2.17 to 2.20 Å", "Bader_charge_in_r²SCAN_e": 2.0, "against": "the line of In on the same kind of site in the perfect crystal", "shift_eV": {"r²SCAN": 0.14, "HSE06": 0.13, "PBEsol": 0.1}, "shift_from_the_mean_line_of_all_its_sites_eV": {"r²SCAN": 0.15, "HSE06": 0.14, "PBEsol": 0.11}, "agreement_between_methods": "The three methods don't settle the sign, as at least one is within 0.1 eV of zero. They span 0.04 eV, or 32% of their mean size.", "parts_in_r²SCAN_eV": {"initial_state": 0.04, "screening": 0.1}, "alignment_and_images_included_in_r²SCAN_eV": 0.04, "reference_sites_in_r²SCAN": [{"share": 0.25, "neighbours": "6 O at 2.18 Å", "Bader_charge_e": 1.94, "shift_from_the_mean_eV": -0.04}, {"is_this_atom's": true, "share": 0.75, "neighbours": "6 O at 2.13 to 2.23 Å", "Bader_charge_e": 1.93, "shift_from_the_mean_eV": 0.01}]}], "structure_in_r²SCAN": {"shape": "One F lies between the sites, with 3 In at 2.16 to 2.37 Å, 1 F at 2.38 Å and 4 O at 2.45 to 2.70 Å. One F lies 0.59 Å from a 4-fold site of O, with 3 In at 2.11 to 2.27 Å, 1 F at 2.38 Å and 2 O at 2.63 to 2.70 Å. Those two atoms are 2.38 Å apart.", "largest_force_eV_per_Å": 0.03, "triplet_above_the_closed_shell_at_this_structure_and_k_point_eV": 2.34, "nearest_and_most_shifted_atoms": {"columns": "atom, x, y and z (Å from the defect's middle), Bader charge (e), and initial-state shift (eV; F 1s, In 3d and O 1s) from its own site in the perfect crystal, or for one of the defect's own atoms from its reference", "rows": ["F1 0.540 1.062 -0.037 -0.80 -1.86", "F2 -0.540 -1.062 0.038 -0.79 -0.95", "In3 -1.098 -2.276 1.669 +1.96 +0.16", "In4 1.586 0.176 1.634 +1.97 +0.04", "In5 -1.060 0.518 -1.405 +2.00 +0.04", "In6 1.141 -2.176 -1.004 +1.95 +0.24", "In7 1.786 2.864 -0.931 +1.98 -0.04", "O8 2.806 1.625 0.691 -1.27 -0.33", "O9 0.283 2.095 -2.279 -1.27 -0.37", "O10 0.363 -3.473 0.596 -1.28 +0.13", "O11 -2.084 1.496 0.195 -1.28 -0.07", "O12 0.362 -0.762 -2.491 -1.28 +0.17", "O13 0.384 1.620 2.605 -1.28 +0.00", "O14 -2.429 -3.145 0.153 -1.28 +0.00", "O15 -2.412 -1.140 -2.111 -1.28 -0.04", "O16 0.275 3.920 0.129 -1.28 -0.05", "O17 0.304 -1.148 2.857 -1.28 +0.32", "O18 2.552 -1.137 0.172 -1.28 +0.26", "O19 -2.096 -3.626 2.938 -1.28 +0.19", "In20 4.089 2.998 1.570 +1.94 -0.20"]}, "references": {"F_O(+1)": "One F lies on a 4-fold site of O, with 4 In at 2.23 to 2.42 Å and 5 O at 2.75 to 2.84 Å."}, "primitive_cell_Å": ["5.0785 5.0785 5.0785", "5.0785 -5.0785 -5.0785", "-5.0785 5.0785 -5.0785"], "supercell_matrix": [[-1, 1, 0], [-1, -1, -2], [-1, -2, -1]], "nearest_image_Å": 14.4}, "run_times": ["r²SCAN relaxation in VASP, with core levels and a triplet's single point, 2 runs (160 to 161 atoms): 1,369 to 1,466 s each on 16 vCPUs (AMD EPYC).", "r²SCAN relaxation of the perfect cell in VASP, with core levels and Bader charges (160 atoms): 545 s on 16 vCPUs (AMD EPYC).", "r²SCAN single point in VASP, and its Bader charges in critic2, 3 runs (160 to 161 atoms): 408 to 965 s each on 16 vCPUs (AMD EPYC).", "r²SCAN single points without a core hole and with each, in VASP, from a semilocal warm-up, 4 runs (160 to 161 atoms): 810 to 2,880 s each on 16 vCPUs (AMD EPYC, Intel Xeon).", "HSE06 single point without a core hole, in VASP, from a semilocal warm-up, 3 runs (160 to 161 atoms): 1,614 to 2,620 s each on 16 vCPUs (AMD EPYC, Intel Xeon).", "HSE06 single point with a core hole, in VASP, from a semilocal warm-up, 7 runs (160 to 161 atoms): 1,408 to 2,764 s each on 16 vCPUs (AMD EPYC, Intel Xeon).", "PBEsol single points without a core hole and with each, in VASP, from a semilocal warm-up, 4 runs (160 to 161 atoms): 446 to 1,126 s each on 16 vCPUs (AMD EPYC, Intel Xeon).", "PBEsol single point without a core hole, in VASP, from a semilocal warm-up (160 atoms): 215 s on 16 vCPUs (AMD EPYC)."]}